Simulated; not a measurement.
{"material": "amorphous Y₃Al₅O₁₂", "nominal_atomic_percent": {"Al": 25.0, "O": 60.0, "Y": 15.0}, "how_its_cells_were_made": "The learned potential PET-MAD-S 1.6 cooled 6 melts of about 100 atoms (starting temperature 3500 to 4000 K) at 77 to 89 K/ps, with its pressure corrected to DFT's, to 45% of their starting temperature, and then to 300 K in a few ps. VASP, in r²SCAN+rVV10 without spin, then relaxed each glass's atoms and volume at 0 K. Springs kept the hot anions from pairing. So fast a quench leaves more disorder than a real glass has, and the composition may really crystallise or unmix.", "cell": "Number 1 of 6. One cell's values scatter about the glass's.", "atoms_in_the_cell": {"Al": 25, "O": 60, "Y": 15}, "structure": {"method": "A learned potential's quench, last relaxed in r²SCAN+rVV10 by our DFT code.", "cubic_cell_side_angstrom": 10.849, "positions_angstrom": {"Al": [[0.8, 4.25, 10.63], [9.0, 9.02, 10.51], [8.34, 0.65, 1.39], [7.51, 0.7, 4.29], [6.98, 6.04, 2.82], [3.48, 8.7, 4.17], [2.71, 5.08, 5.58], [9.25, 5.36, 9.42], [8.37, 6.92, 6.99], [6.34, 9.31, 3.02], [8.92, 2.38, 9.6], [9.2, 8.98, 4.52], [4.62, 3.29, 7.15], [2.58, 1.59, 6.56], [0.51, 9.89, 0.45], [0.78, 9.57, 3.31], [6.53, 8.99, 8.34], [4.26, 8.49, 9.89], [6.95, 6.74, 10.7], [3.31, 8.68, 1.54], [2.09, 1.55, 3.47], [1.54, 4.37, 2.9], [0.55, 1.39, 9.45], [3.6, 3.06, 0.85], [1.08, 10.26, 6.16]], "O": [[2.88, 7.79, 8.93], [0.85, 1.3, 6.08], [2.69, 10.62, 6.92], [5.26, 3.04, 1.75], [1.88, 9.31, 4.68], [4.28, 1.86, 10.52], [8.29, 7.68, 0.51], [5.81, 0.9, 4.02], [9.26, 7.69, 5.67], [10.34, 5.42, 10.82], [7.64, 9.76, 4.2], [9.88, 3.62, 5.71], [0.99, 2.94, 3.65], [1.96, 4.09, 1.18], [9.61, 10.4, 0.7], [5.75, 5.16, 3.73], [5.12, 4.24, 8.48], [7.88, 5.5, 6.08], [8.16, 9.38, 9.07], [0.22, 9.45, 7.49], [8.68, 5.86, 3.0], [4.88, 9.7, 8.59], [0.48, 5.7, 3.04], [3.8, 7.36, 0.46], [1.55, 9.19, 1.7], [9.82, 1.1, 8.74], [9.54, 3.86, 8.55], [4.28, 1.6, 7.44], [6.88, 10.22, 7.01], [7.37, 2.53, 8.71], [4.7, 8.66, 5.36], [2.88, 3.52, 6.5], [1.79, 1.98, 8.37], [1.36, 0.09, 10.24], [3.87, 9.86, 0.21], [7.57, 5.34, 9.84], [8.05, 1.98, 0.27], [6.81, 7.59, 7.27], [1.53, 4.92, 9.13], [3.05, 4.67, 3.83], [4.13, 4.58, 0.04], [1.07, 5.52, 6.06], [9.58, 6.64, 8.26], [10.19, 8.57, 3.13], [4.45, 9.62, 2.8], [3.93, 5.93, 6.46], [10.2, 10.27, 5.21], [10.83, 2.69, 10.47], [6.3, 5.87, 1.21], [6.9, 10.39, 1.65], [3.24, 1.48, 4.82], [3.13, 1.82, 2.12], [8.59, 1.25, 3.02], [5.9, 7.75, 9.74], [5.8, 3.32, 5.89], [10.73, 8.44, 10.45], [3.17, 7.49, 2.98], [8.27, 1.39, 5.72], [6.41, 7.62, 3.32], [0.79, 0.44, 3.14]], "Y": [[4.23, 5.79, 1.97], [4.89, 3.0, 3.95], [7.84, 3.38, 6.76], [0.76, 7.69, 8.49], [10.09, 6.83, 1.66], [0.61, 3.7, 7.32], [4.96, 10.67, 6.22], [3.37, 0.39, 9.16], [9.96, 5.62, 4.83], [6.17, 3.5, 10.32], [3.6, 5.67, 9.04], [4.94, 0.63, 1.48], [5.74, 6.65, 5.55], [8.99, 10.6, 7.27], [10.22, 1.73, 4.5]]}}, "density": {"method": "The volume that VASP's r²SCAN+rVV10 gave after the learned potential's quench.", "known_error": "It was 4% from the measured density (root mean square) in 45 oxide glasses and dense films.", "g_per_cm3": 3.86}, "thermal_conductivity": {"method": "Calculated by the harmonic theory of Allen and Feldman, in r²SCAN+rVV10 without spin, by our plane-wave PAW DFT code. That relaxed the cell's atoms again at its volume, to 0.003 eV/Å, and found its force constants by perturbation theory, at 500 eV and Γ. They were interpolated to 4×4×4 wavevectors, with the long-ranged forces of the Born charges. A mode's diffusivity sums its couplings to the others by the heat flux, and we gave that sum's delta function a Gaussian's standard deviation of 1.3 meV, which is four spacings of the lower half of the modes. The modes have Bose–Einstein statistics, and the structure is frozen at every temperature. Anharmonicity, the long free paths of sound waves, any electrons' heat and a film's interfaces are left out.", "known_error": "It usually reads low, and it failed its check on films. For about 55 bulk oxide glasses at room temperature, it gave a median 0.8 of the measured value, and 0.65 to 1.1 for eight in ten. About a quarter of those were measured as diffusivities, which we multiplied by our own heat capacities. For 19 oxide and nitride films the median was 0.8 too, but that range was 0.5 to 1.6, and it predicted the changes between one laboratory's films no better than assuming none. In–Zn and In–Ga–Zn oxides read 0.45 to 0.75, and no oxide of Hf or Zr could be checked. Other temperatures are nearly unchecked, and the cold values can be much lower still, as Si₃N₄'s was at 100 K.", "cautions": ["Some of these results are doubtful; see the notes after them."], "at_300_k_w_per_m_k": 0.922, "along_x_y_and_z_at_300_k_w_per_m_k": [0.976, 0.832, 0.958], "by_temperature_w_per_m_k": {"100 K": 0.435, "150 K": 0.618, "200 K": 0.752, "250 K": 0.85, "300 K": 0.922, "400 K": 1.01, "500 K": 1.07, "600 K": 1.1}, "notes_on_the_results": {"cautions": ["In this cell, some interpolated modes away from Γ are imaginary, and are left out."]}}, "dielectric_response": {"method": "Perturbation theory in r²SCAN+rVV10 by our DFT code, on a shifted 2×2×2 mesh, with the ions' part from the harmonic modes at Γ. One soft mode can dominate that part in a cell.", "known_error": "These weren't themselves checked against measurements. In 356 oxide cells both constants were a median 2% above those of a method in VASP, whose static constant erred by about 25% against measured oxides. That one was 1.6 to 1.8 times too high for five of nine films with much La or Zr, and only 0.4 to 0.6 of the four highest measured constants, those of Nb₂O₅, SrTa₂O₆, LaLuO₃ and a bismuth borate.", "electronic_dielectric_constant": 3.14, "static_dielectric_constant": 11.3, "mean_born_charges_e": {"Al": 2.67, "O": -2.02, "Y": 3.62}}, "run_times": ["r²SCAN+rVV10 relaxation, perturbation theory with a field and Allen–Feldman sums in our DFT code (100 atoms): 426 s on 16 vCPUs (AMD EPYC)."]}